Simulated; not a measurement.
{"formula": "Pu2MnSi2", "space_group": "C2/m", "property": "electric field gradients and quadrupole couplings", "method": {"name": "r²SCAN", "program": "dft", "known_error": "In our tests on 74 crystals, none a known magnet or with a U, 83 quadrupole couplings lay typically 10% from the measured ones, but small ones can be far off, and in four salts with nearly degenerate d orbitals Fe's Mössbauer splittings were mostly 1.6 to 3 times too large."}, "notes": ["The gradients are for atoms at rest. Vzz is the tensor's principal value of largest size. A coupling is the size of eQVzz/h, for the isotope's tabulated quadrupole moment Q (Stone, IAEA, INDC(NDS)-0833, 2021). A site's number counts its element's sites in the structure's order.", "Spin–orbit coupling is left out, which can move the gradients at and beside Pu. In our tests it moved some heavy elements' by next to nothing, and Bi's in Bi₂Se₃ by over half.", "The gradients are those of the magnetic state, whose order, uneven filling of the orbitals or slight distortion can give a site a gradient or an asymmetry that the structure's symmetry forbids. Where it makes a site's atoms differ, the largest is given. An NQR line leaves out the hyperfine field of that order, which would split it.", "The remaining notes are on the crystal's structure and ground state.", "A partly filled 5f shell has several states in r²SCAN, and a calculation can end in one that is up to 0.1 eV per atom above the lowest, with another gap and another ranking of the magnetic orders. In our tests, r²SCAN's volumes for metals with moments on plutonium ran from 6% too small to 10% too large.", "The ground state's moments on plutonium are the spins alone, without the orbital moments that spin–orbit coupling brings. The real moments on plutonium, and their order, may be quite different, and in many such metals they vanish.", "DFT can miss strong correlation in the 5f bands of plutonium, so the real states at the Fermi level may be quite different.", "r²SCAN can give a metal moments that are too large, or that the real one lacks, and can choose the wrong order."], "caution": "Some of these results are doubtful; see the notes after them.", "values": {"sites": {"Pu1": {"Vzz_1e21_V_per_m2": null}, "Pu2": {"Vzz_1e21_V_per_m2": null}, "Mn": {"Vzz_1e21_V_per_m2": -1.26, "asymmetry": 0.23, "Vzz_axis": "at 59° to its shortest bond (to Si)", "isotope": "55Mn", "quadrupole_coupling_size_MHz": 10.1, "highest_NQR_line_MHz": 2.99}, "Si1": {"Vzz_1e21_V_per_m2": 3.22, "asymmetry": 0.17}, "Si2": {"Vzz_1e21_V_per_m2": -2.31, "asymmetry": 0.88}}}, "structure": {"cell": {"a": 10.689, "b": 4.279, "c": 10.528, "beta": 122.39}, "sites": [["Pu", "4i", 0.0937, 0, 0.3988], ["Pu", "4i", 0.322, 0, 0.8117], ["Mn", "4i", 0.3551, 0, 0.1279], ["Si", "4i", 0.0712, 0, 0.9382], ["Si", "4i", 0.3787, 0, 0.3848]], "relaxed_in": "r²SCAN", "starting_structure": "a calculated one from the Alexandria database"}, "ground_state": {"method": "r²SCAN", "program": "dft", "energy_above_hull_meV_per_atom": 0, "magnetic_order": "ferrimagnetic", "kind_of_order_is_decided_in_this_method": false}, "notes_on_the_results": {"notes": ["In 10²¹ V/m², Vzz comes out as +9.9 (asymmetry 0.83) at Pu1 and +32.8 (asymmetry 0.20) at Pu2. That isn't given as a value, since the f shell may be partly filled, and this calculation can't be relied on for which of its orbitals are filled.", "By Löwdin's projections, Mn's d orbitals hold 5.53 electrons, and dxy + dx²−y² − (dxz + dyz)/2 − dz² is +0.02, with z along the axis of Vzz. These counts move charge from anions to cations, so they compare only between sites with like neighbours, and to about 0.03 electron. A positive imbalance makes Vzz more positive, but uneven p orbitals, which aren't counted, often outweigh it.", "At Si1 and Si2, a coarser mesh of k-points may change the gradient by up to a quarter, or by 0.04 × 10²¹ V/m² where it is small.", "Where the asymmetry is near 1, Vzz's sign and axis say little.", "The remaining notes are on the crystal's structure and ground state.", "The magnetic order is undecided, since the lowest states are too close to rank with confidence."]}, "run_times": {"this_property": ["r²SCAN single point with electric field gradients, 2 runs (10 atoms, spin-polarised): 94 s (900 k-points) and 3.2 min (2,160 k-points) on 16 vCPUs (AMD EPYC).", "r²SCAN single point (10 atoms, 576 k-points, spin-polarised): 2.0 min on 16 vCPUs (Intel Xeon).", "Together these used 1.8 vCPU-hours."]}}